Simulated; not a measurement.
{"material": "amorphous As₅Te₈₁Se₁₄", "family": "infrared chalcogenide glasses", "design": {"base": "Te", "second": "Se", "second_percent": 14, "third": "As", "third_percent": 5, "fourth": null, "fourth_percent": 0}, "nominal_atomic_percent": {"As": 5.0, "Se": 14.0, "Te": 81.0}, "method": "One cell of this glass. A learned potential (a NEP) made a melt of about 100 atoms at 1400 K. The DFT code then cooled it on r²SCAN+rVV10's own forces, from 1200 to 300 K at 14 K/ps under 0.3 GPa, at Γ, with large-core PAW datasets, a cutoff of 300 eV, a smearing of 0.15 eV, steps of 10 fs and a loose convergence of the electrons. It then relaxed the atoms and the volume at 0 K, with its usual datasets. One cell's values scatter about the glass's. The load was chosen to bring six trial glasses near their measured densities when a learned potential cooled them. So fast a quench leaves more disorder than a real glass has, and the composition may really crystallise or unmix. The DFT code calculated the cells in r²SCAN+rVV10 at Γ, without spin. A cell counts as relaxed if no force is over 0.15 eV/Å. A learned potential proposes how the ions follow a strain or a field, and directions in which it slides are pinned. That can leave one cell's modulus a fifth too high. The moduli are Voigt's averages, an upper bound. Neighbours are counted within 0.4 Å of the sum of their covalent radii but not across four-membered rings, and their means are over the atoms. The mean bond length averages each kind of bond's median. The formation energy is from the elements' crystals, in the same build and at the same cutoff but on their own k-meshes, with no correction. The electrons' responses are plain r²SCAN's. ε∞ and the Born charges are by perturbation theory, on a shifted 2×2×2 mesh. The spectrum is the DFT code's, of independent electrons on a 2×2×2 mesh, with the empty bands raised by HSE06's shift. Tauc's line is fitted where α is 100,000 to 400,000 per cm. The index is at 1550 nm, from that spectrum alone. The index leaves out the defects' absorption, below the Tauc gap or under 0.25 eV in r²SCAN. From that cut up to the foot of the range of Tauc's fit, or to 0.2 eV above the cut if that is higher, ε₂ is capped by a curve of Tauc's form, (1 − cut/E)², which is scaled to meet the spectrum there, so that ε₂ falls to zero with no step. That shape is a choice. The cut, and the share of ε₂ that the cap keeps, are the whole glass's. A nearly gapless cell's index can be a fifth from the others'. In plain r²SCAN this cell's gap is 0.66 eV at Γ, but 0.46 eV on the spectrum's mesh, so a gap at Γ overstates its band gap.", "check_against_measurements": "None of these values has been checked against measurements.", "atoms_in_the_cell": {"As": 6, "Se": 14, "Te": 82}, "density_g_per_cm3": 5.497, "youngs_modulus_gpa": null, "mean_coordination": 2.294, "mean_bond_length_angstrom": 2.75, "formation_energy_ev_per_atom": 0.107, "static_dielectric_constant": 31.532, "refractive_index": 4.698, "tauc_gap_ev": 0.66, "bulk_modulus_gpa": null, "shear_modulus_gpa": null, "electronic_dielectric_constant": 18.121, "hse06_gap_between_levels_at_gamma_ev": 0.95, "failures": [], "structure_relaxed_by_dft": {"cubic_cell_side_angstrom": 15.369, "positions_angstrom": {"As": [[9.189, 10.61, 1.204], [13.192, 2.373, 15.213], [14.744, 4.481, 12.53], [4.301, 0.765, 10.541], [3.874, 1.395, 8.157], [1.842, 1.048, 11.195]], "Se": [[3.538, 9.167, 6.037], [15.287, 3.365, 14.637], [12.324, 4.737, 12.962], [4.072, 12.329, 14.176], [3.993, 3.329, 2.612], [1.038, 9.999, 13.781], [10.736, 10.169, 10.677], [0.216, 6.72, 13.21], [9.674, 1.809, 0.82], [11.56, 5.616, 9.102], [8.421, 12.792, 12.707], [12.946, 8.423, 7.977], [14.27, 1.594, 11.499], [11.816, 13.992, 0.155]], "Te": [[4.179, 3.912, 5.067], [4.895, 9.491, 9.71], [13.107, 14.883, 6.87], [0.315, 13.097, 0.976], [3.95, 14.313, 2.473], [11.612, 10.421, 2.264], [10.342, 5.335, 6.801], [4.155, 12.898, 7.501], [8.705, 5.38, 11.62], [8.305, 4.936, 4.184], [5.498, 15.172, 6.783], [1.439, 13.525, 9.887], [15.205, 2.523, 5.95], [9.416, 14.699, 0.32], [10.853, 11.966, 12.529], [5.559, 14.308, 13.315], [10.97, 11.314, 8.366], [12.826, 1.964, 9.428], [6.555, 6.896, 5.327], [15.344, 10.229, 0.709], [15.071, 7.187, 7.669], [8.397, 8.615, 6.498], [6.143, 10.747, 6.887], [8.356, 7.144, 9.324], [7.282, 0.999, 11.357], [1.416, 2.347, 2.201], [10.908, 15.296, 10.052], [12.943, 0.16, 13.547], [12.212, 3.914, 2.944], [11.92, 7.067, 12.071], [14.797, 10.07, 11.604], [2.974, 9.883, 3.613], [3.684, 5.443, 15.031], [7.523, 9.476, 10.562], [1.596, 0.439, 13.763], [1.515, 7.996, 9.959], [9.126, 13.785, 6.086], [6.445, 3.785, 11.399], [13.952, 12.646, 12.48], [7.041, 11.019, 14.037], [12.022, 8.756, 4.507], [1.146, 4.839, 5.313], [7.848, 9.176, 2.994], [10.682, 2.606, 6.695], [12.136, 8.545, 14.45], [8.876, 8.986, 14.426], [1.312, 12.6, 5.525], [8.059, 12.269, 8.296], [8.738, 1.737, 8.655], [1.505, 0.809, 4.48], [2.703, 3.568, 11.63], [3.65, 8.681, 12.122], [1.408, 10.361, 7.152], [1.854, 4.011, 8.935], [7.757, 12.805, 3.9], [4.313, 11.842, 1.384], [13.859, 10.938, 8.582], [10.674, 6.282, 2.387], [6.76, 2.782, 5.406], [5.379, 6.679, 13.137], [15.27, 5.66, 2.949], [9.679, 5.419, 15.273], [14.605, 12.094, 3.729], [13.961, 1.238, 2.045], [3.367, 6.293, 8.688], [4.03, 2.749, 14.516], [6.153, 8.322, 0.88], [13.964, 4.811, 8.961], [6.54, 3.547, 8.194], [1.479, 0.225, 7.964], [6.647, 15.02, 2.607], [4.728, 13.487, 10.579], [10.061, 2.218, 3.454], [13.928, 13.756, 9.55], [14.654, 8.267, 3.838], [14.376, 7.132, 0.015], [3.833, 7.58, 2.322], [6.753, 2.271, 15.272], [7.008, 5.079, 0.416], [1.343, 13.038, 13.544], [9.923, 0.799, 12.458], [12.222, 12.961, 5.116]]}}, "notes_on_the_results": {"why_null": "Values of youngs_modulus_gpa, bulk_modulus_gpa and shear_modulus_gpa that aren't known to be sound are left out."}, "run_times": ["melt and quench on a learned NEP in LAMMPS, and an anneal on PET-MAD-S 1.6, of which only 4 hot melts are used here, 6 runs (97 to 102 atoms): 987 to 1,106 s each on 4 vCPUs (AMD EPYC).", "r²SCAN+rVV10 dynamics in the DFT code, for one of a quench's four stages, 16 runs (97 to 102 atoms): 183 to 274 s each on one H100.", "r²SCAN+rVV10 relaxation, 4 runs (97 to 102 atoms): 409 to 620 s each on 8 vCPUs (Intel Xeon).", "r²SCAN optical spectrum and HSE06 levels in the DFT code, 4 runs (97 to 102 atoms): 216 to 334 s each on 16 vCPUs (AMD EPYC, Intel Xeon).", "r²SCAN+rVV10 elastic constants in the DFT code, with the ions' moves proposed by the learned potential PET-MAD-S 1.6, 4 runs (97 to 102 atoms): 317 to 637 s each on 16 vCPUs (AMD EPYC).", "r²SCAN response to a field in the DFT code, 3 runs (97 to 102 atoms): 32 to 41 s each on one H100.", "r²SCAN+rVV10 force constants in the DFT code, along moves proposed by the learned potential PET-MAD-S 1.6, 3 runs (97 to 102 atoms): 203 to 276 s each on 16 vCPUs (AMD EPYC)."]}